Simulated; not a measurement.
{"formula": "Nb2VMo8", "space_group": "P1", "property": "plasma frequency and Fermi velocity", "method": {"name": "r²SCAN", "program": "The DFT code and BoltzTraP2 26.3.1", "known_error": "In our tests on 28 metals, its plasma frequencies missed the measured ones by 13% in the median and were mostly too high, most of all in the magnets Fe and FeSn, at 1.7 and 2.6 times the measured."}, "notes": ["The sums over the Fermi surface are at 300 K, without spin–orbit coupling. The plasma frequency is Drude's, unscreened. All electrons are taken to have one mean free path λ, which isn't calculated. Correlations that make electrons heavier are left out."], "caution": "Some of these results are doubtful; see the notes after them.", "structure": {"cell": {"a": 2.75, "b": 6.874, "c": 9.332, "alpha": 92.23, "beta": 95.65, "gamma": 97.69}, "sites": [["Nb", "1a", 0, 0, 0], ["Nb", "1a", 0.2834, 0.4595, 0.3673], ["V", "1a", 0.1856, 0.6363, 0.908], ["Mo", "1a", 0.1006, 0.8242, 0.4588], ["Mo", "1a", 0.3743, 0.2815, 0.8202], ["Mo", "1a", 0.4654, 0.0935, 0.2761], ["Mo", "1a", 0.5513, 0.9107, 0.729], ["Mo", "1a", 0.6421, 0.7295, 0.1812], ["Mo", "1a", 0.7374, 0.5502, 0.6438], ["Mo", "1a", 0.8177, 0.371, 0.0888], ["Mo", "1a", 0.9148, 0.1831, 0.5499]], "relaxed_in": "r²SCAN", "starting_structure": "a calculated one from the Alexandria database"}, "values": {"plasma_frequency_eV": 6.68, "rms_fermi_velocity_1e5_m_per_s": 7.33, "resistivity_times_mean_free_path_1e-16_ohm_m2": 8.57, "lowest_plasma_frequency_eV": 6.19, "highest_plasma_frequency_eV": 7.2, "resistivity_times_mean_free_path_along_best_axis_1e-16_ohm_m2": 7.27, "resistivity_times_mean_free_path_along_worst_axis_1e-16_ohm_m2": 10.0}, "ground_state": {"method": "r²SCAN", "program": "dft", "energy_above_hull_meV_per_atom": 32, "magnetic_order": "none"}, "notes_on_the_results": {"notes": ["The plasma frequency is 7.20 eV at 8° from a, 6.61 at 8° from the normal to the ac plane and 6.19 at 3° from the normal to the ab plane, with a root mean square of 6.68. On their own k-mesh, these sums have 0.50 states per eV and atom at the Fermi level.", "The resistivity times λ is 7.27 × 10⁻¹⁶ Ω m² at 2° from a, 8.83 at 4° from the normal to the ac plane and 10.0 at 7° from the normal to the ab plane, with a harmonic mean of 8.57.", "A check of the slopes at some points suggests that the interpolation makes the plasma frequency about 3% too low."]}, "run_times": {"this_property": ["r²SCAN single point with band energies, 26 runs (11 atoms, 264 k-points): from 32 s (bands at 256 k-points) to 99 s (bands at 1,052 k-points) on 16 vCPUs, summing to 22 min.", "BoltzTraP2, band interpolation and Boltzmann transport, 3 runs (11 atoms, 11 bands): from 7 s (256 irreducible k-points) to 20 s (1,651 irreducible k-points) on 4 vCPUs (Intel Xeon), summing to 39 s.", "BoltzTraP2, band interpolation and Boltzmann transport, 2 runs (11 atoms, 11 bands): 53 s (5,044 irreducible k-points) and 8.3 min (13,669 irreducible k-points) on 32 vCPUs.", "Together these used 11 vCPU-hours."]}}